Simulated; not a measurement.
{"formula": "Ag2Mn3V3O12", "space_group": "C2/c", "property": "band gap and magnetic moments under pressure", "method": {"name": "r²SCAN+U (U = 1.7 eV on Mn and 1 eV on V), from cells of slightly less and more volume with the shape and atoms relaxed, at 0 K", "program": "dft", "known_error": "In our tests of r²SCAN on nine mostly stiff crystals without moments, the gap's dE/d ln V was on average 1.0 eV from the measured one and its dE/dP 7 meV per GPa, though a soft crystal's error per GPa can be many times that, and those tests say nothing of a magnet's slopes."}, "notes": ["The remaining notes are on the crystal's structure and ground state.", "In our tests on oxides of divalent Mn or Ni, the gap in r²SCAN with a U was mostly too narrow, by up to 1.8 eV.", "r²SCAN+U can choose the wrong magnetic order, or give one to a crystal that really has none."], "caution": "Some of these results are doubtful; see the notes after them.", "structure": {"cell": {"a": 11.863, "b": 13.162, "c": 6.831, "beta": 111.93}, "sites": [["Ag", "4a", 0, 0, 0], ["Ag", "4e", 0, 0.4967, 0.25], ["Mn", "4e", 0, 0.7703, 0.25], ["Mn", "8f", 0.209, 0.3394, 0.6197], ["V", "4e", 0, 0.2066, 0.25], ["V", "8f", 0.2279, 0.3883, 0.1209], ["O", "8f", 0.0411, 0.2781, 0.4817], ["O", "8f", 0.1146, 0.1271, 0.2525], ["O", "8f", 0.1216, 0.099, 0.8233], ["O", "8f", 0.1575, 0.4951, 0.6019], ["O", "8f", 0.1613, 0.3262, 0.8806], ["O", "8f", 0.2154, 0.3183, 0.3272]], "relaxed_in": "r²SCAN+U (U = 1.7 eV on Mn and 1 eV on V)", "starting_structure": "a calculated one from the Materials Project"}, "values": {"gap_slope_with_pressure_meV_per_GPa": -9.4, "gap_slope_with_log_volume_eV": 0.94, "least_direct_gap_slope_with_log_volume_eV": 0.77, "log_moment_slope_with_log_volume": -0.02, "hydrostatic_bulk_modulus_GPa": 100}, "ground_state": {"method": "r²SCAN+U", "program": "dft", "energy_above_hull_meV_per_atom": 2, "band_gap_eV": 0.32, "magnetic_order": "ferromagnetic"}, "notes_on_the_results": {"notes": ["With 1% less and more volume (steps of 0.01 in ln V), and the shape and atoms relaxed, in the same magnetic order, the pressure changes by +1.03 and −0.98 GPa, which is a bulk modulus of 100 GPa. Each 1% of volume changes a by 0.33%, b by 0.63% and c by 0.06%, and the angles too.", "The r²SCAN+U gap changes by −9 meV when squeezed and by +10 meV when stretched, so dE/d ln V is 0.94 eV and dE/dP is −9.4 meV per GPa.", "The least direct gap changes by −8 meV when squeezed and by +8 meV when stretched, so its dE/d ln V is 0.77 eV and its dE/dP is −7.7 meV per GPa.", "The integral of the spin density's size, which is 0.73 μB per atom, changes by +0.02% when squeezed and by −0.02% when stretched, so d ln m/d ln V is −0.02. The net moment doesn't change.", "A slope of under 1 eV in the volume is within the method's error, so even its sign is unsure.", "The remaining notes are on the crystal's structure and ground state.", "A distortion to a lower symmetry shifts atoms by up to 0.08 Å, which is averaged out in the structure that is given."]}, "run_times": {"this_property": ["r²SCAN+U relaxation in a fixed cell, 9 runs (40 atoms, 90 k-points, spin-polarised): from 3.3 min (6 steps) to 11 min (7 steps) on 16 vCPUs, summing to 53 min.", "r²SCAN+U single point with band energies, 3 runs (40 atoms, 90 k-points, spin-polarised): from 2.4 min (bands at 55 k-points) to 6.4 min (bands at 54 k-points) on 16 vCPUs, summing to 15 min.", "Together these used 18 vCPU-hours."]}}